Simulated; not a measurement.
{"formula": "Sb2Se3", "space_group": "R-3m", "property": "a calculation that gave no result", "of": {"calculation": "a search for hops in a learned potential", "settings": {"ion": "Se", "by": "interstitial"}}, "method": {"name": "a search for hops in a learned potential, for the crystal as relaxed in r²SCAN+rVV10", "program": "UPET 0.3.1, and the DFT code"}, "notes": ["The remaining notes are on the crystal's structure and ground state.", "With spin–orbit coupling a gap in r²SCAN+rVV10 is usually too narrow, so it needn't be nearer the real one than the gap without."], "caution": "The crystal's structure or ground state is in some doubt; see the notes after the results.", "structure": {"cell": {"a": 4.03, "c": 28.992}, "sites": [["Sb", "6c", 0, 0, 0.3981], ["Se", "3a", 0, 0, 0], ["Se", "6c", 0, 0, 0.2153]], "relaxed_in": "r²SCAN+rVV10", "starting_structure": "a calculated one from the Open Quantum Materials Database"}, "ground_state": {"method": "r²SCAN+rVV10", "program": "dft", "energy_above_hull_meV_per_atom": 17, "magnetic_order": "none"}, "notes_on_the_results": {"notes": ["No barrier is given for interstitial Se, since the learned potential PET-MAD lets the extra Se bond to another, as a neutral atom would and an ion wouldn't, so it may have missed the ion's own hops. So DFT had no sound path to calculate. The search ran in the learned potential PET-MAD, in a supercell of 80 atoms that repeats every 13.4 Å, with the crystal's lattice held. The interstitial and its saddles were then relaxed again in a cell of 320 atoms (21.0 Å), whose energies are given. The potential has no notion of charge. The interstitial can rest in several forms. Form A is a pair of Se atoms 2.36 Å apart that share one Se2 site. Form B, which is 0.70 eV higher, is a pair of Se atoms 2.37 Å apart that share one Se2 site (1 atom of Sb has moved 1.0 Å). Energies are counted from the interstitial's lowest form. The interstitial's lowest hops are one from form A to form A, in which the interstitial only turns in place, 2 atoms moving by 1.39 and 0.98 Å, with its saddle at 0.05 eV; one from form A to form A, in which 3 atoms move together, by 1.67, 1.25 and 1.19 Å, at 0.32 eV; one from form B to form B, in which the interstitial only turns in place, 2 atoms moving by 0.94 and 0.85 Å, at 0.70 eV; one from form B to form B, in which 3 atoms move together, by 2.31, 0.95 and 0.95 Å, at 0.70 eV; one from form A to form A, in which 3 atoms move together, by 2.26, 1.25 and 1.19 Å, at 0.89 eV. Of 40 candidate hops, 11 were followed to a saddle, and 5 of those proved to be several hops in a row. As the potential relaxes them, without DFT, the hops that it followed to a saddle cross the crystal in the ab plane at 0.32 eV. That figure doesn't count as a value. Every barrier, place, length and energy here, but the perfect crystal's, comes from structures that the learned potential relaxed and DFT didn't. In the supercell the potential has 0.34 eV for the saddle that limits its own easiest path, and on the same structures, with no atom moved, a second potential, PET-OMat, has 0.26 eV.", "The remaining notes are on the crystal's structure and ground state.", "The crystal lies 17 meV per atom above another structure of this formula, a measured one (COD 1537807) in space group Pnma, whose strongest bonds, judged by their lengths, form chains.", "In r²SCAN+rVV10, a gap as narrow as this crystal's is often half the real one, or less."]}, "run_times": {"this_calculation": ["The learned potential PET-MAD, relaxations and nudged elastic bands for an interstitial's hops, then single points of the smaller cell in PET-OMat (81 atoms, at least 11 paths, minima and saddles relaxed again with 321 atoms): 30 min on 16 vCPUs (AMD EPYC)."]}}